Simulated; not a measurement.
{"formula": "Cu2MnPaO6", "space_group": "P1", "property": "relaxed structure and formation energy", "method": {"name": "r²SCAN+U (U = 1.7 eV on Mn)", "program": "dft", "known_error": "On oxides and halides with a U in our tests, it missed measured formation enthalpies by 0.03 eV per atom and volumes by 1% on average."}, "notes": ["A learned potential took the relaxation's first steps, and DFT finished it. No distortion of lower symmetry was looked for, except any that an order of spins or orbitals brings, so the crystal may be unstable against one.", "The values with spin–orbit coupling rest on a further run, with no atom moved and the spins started along c. All the others leave it out. With Pa to Cm we haven't tested the coupling's effect on the formation energy against measurement, and it can differ much between functionals and between programs.", "The hull is built from a list of measured and predicted phases of these elements, in the same method. Most of those were relaxed by a learned potential and then loosely by DFT, which in a few left the potential's cell as it was.", "The energies of the metals with a U, and of O₂, F₂ and Cl₂, each have a shift that is fitted to measured formation enthalpies.", "A label such as Cu1 counts that element's sites, in the structure's order.", "The formation energy is relative to fcc Cu, Mn's fitted energy, tetragonal Pa and O₂'s fitted energy.", "Our list of phases has no other structure of this formula, so none was compared.", "Few compounds of Pa have been made, so a missing competing phase is likelier than usual.", "r²SCAN binds monovalent Cu in oxides too weakly against divalent Cu and the metal, by about 0.1 eV for each Cu atom in our test against measurement. So it makes Cu₂O unstable against CuO and Cu, though the real one is stable.", "Protactinium has no stable isotope, so this crystal is radioactive.", "Its gap is called direct or indirect in the zone of the magnetic cell, which is twice as large as the crystal's primitive cell and folds its bands.", "r²SCAN+U can choose the wrong magnetic order, or give one to a crystal that really has none."], "caution": "Some of these results are doubtful; see the notes after them.", "values": {"formation_energy_eV_per_atom": -2.095, "energy_above_hull_meV_per_atom": 133, "band_gap_eV": 0.85, "gap_is_direct": false, "least_direct_gap_eV": 1.01, "density_g_per_cm3": 7.25, "volume_Å3_per_atom": 11.65, "magnetic_order": "antiferromagnetic", "kind_of_order_is_decided_in_this_method": true, "net_moment_μB_per_formula_unit": 0.0, "formation_energy_with_spin_orbit_eV_per_atom": -2.106, "band_gap_with_spin_orbit_eV": 0.82, "dimensions_of_bonding": 3, "is_polar": true, "nearest_neighbours_Å": {"Mn–O": 1.89, "Cu–O": 1.91, "Pa–O": 2.12}, "neighbours": {"Cu1": "6 O at 1.96 to 2.42 Å [CuO₆ octahedron, uneven bonds, angles 72 to 103°]", "Cu2": "6 O (5 at 1.91 to 2.21 and 1 at 2.71 Å) [CuO₆ octahedron, uneven bonds, angles 76 to 108°]", "Mn": "6 O (4 at 1.89 to 1.99 and 2 at 2.23 to 2.42 Å) [MnO₆ octahedron, uneven bonds, angles 73 to 103°]", "Pa": "6 O at 2.12 to 2.34 Å [PaO₆ octahedron, uneven bonds, angles 74 to 103°]", "O1 and O2": "1 Mn at 1.98 to 1.99 Å, 2 Cu at 2.00 to 2.21 Å and 1 Pa at 2.22 to 2.34 Å", "O3": "2 Cu at 1.91 and 2.42 Å, 1 Mn at 1.92 Å and 1 Pa at 2.17 Å", "O4": "2 Cu at 1.97 and 2.26 Å, 1 Pa at 2.15 Å and 1 Mn at 2.23 Å", "O5": "2 Cu at 1.97 and 2.07 Å, 1 Pa at 2.12 Å and 1 Mn at 2.42 Å", "O6": "1 Mn at 1.89 Å, 2 Cu at 1.96 and 2.71 Å and 1 Pa at 2.19 Å"}, "shortest_distances_of_other_pairs_Å": {"Cu–Mn": 2.9, "Cu–Pa": 2.94, "Cu–Cu": 3.59, "Mn–Pa": 3.67}, "lowest_mixture_of_other_formulas": [{"formula": "MnPaO4", "space_group": "P2/c", "share_of_atoms": 0.6, "formation_energy_eV_per_atom": -3.149, "structure_is_by_analogy": true}, {"formula": "CuO", "space_group": "C2/c", "share_of_atoms": 0.4, "formation_energy_eV_per_atom": -0.845, "structure_is_from": "the Materials Project"}], "energy_above_that_mixture_meV_per_atom": 133}, "structure": {"cell": {"a": 5.216, "b": 5.232, "c": 5.559, "alpha": 61.87, "beta": 86.43, "gamma": 62.7}, "sites": [["Cu", "1a", 0, 0, 0], ["Cu", "1a", 0.4703, 0.0252, 0.4997], ["Mn", "1a", 0.1958, 0.6027, 0.5994], ["Pa", "1a", 0.6933, 0.6029, 0.1034], ["O", "1a", 0.0929, 0.5354, 0.3031], ["O", "1a", 0.2759, 0.7991, 0.7954], ["O", "1a", 0.4068, 0.7944, 0.3469], ["O", "1a", 0.5877, 0.096, 0.7836], ["O", "1a", 0.764, 0.1125, 0.2831], ["O", "1a", 0.961, 0.4427, 0.8311]], "relaxed_in": "r²SCAN+U (U = 1.7 eV on Mn)", "before_relaxation": {"source": "a calculated one from the Alexandria database", "space_group": "P1", "cell": {"a": 5.253, "b": 5.278, "c": 5.632, "alpha": 62.2, "beta": 86.54, "gamma": 62.9}, "sites": [["Cu", "1a", 0, 0, 0], ["Cu", "1a", 0.4778, 0.0185, 0.5045], ["Mn", "1a", 0.1961, 0.6011, 0.5963], ["Pa", "1a", 0.6935, 0.6026, 0.1007], ["O", "1a", 0.0885, 0.538, 0.2989], ["O", "1a", 0.2806, 0.7994, 0.7921], ["O", "1a", 0.4118, 0.7951, 0.3439], ["O", "1a", 0.5894, 0.0939, 0.7838], ["O", "1a", 0.7615, 0.1137, 0.2871], ["O", "1a", 0.9601, 0.4412, 0.835]]}}, "notes_on_the_results": {"notes": ["Through its 6 O, Cu1 shares a face with 1 Mn, edges with 3 Pa, and corners with 6 Cu (Cu–O–Cu 125 to 139°) and 3 Mn. Through its 6 O, Cu2 shares a face with 1 Pa, edges with 3 Mn, and corners with 6 Cu (Cu–O–Cu 125 to 139°) and 3 Pa. Through its 6 O, Mn shares a face with 1 Cu, edges with 3 Cu, and corners with 3 Cu and 6 Pa. Through its 6 O, Pa shares a face with 1 Cu, edges with 3 Cu, and corners with 3 Cu and 6 Mn.", "Occupations of the d shells' natural orbitals, out of 1 for each spin, with U = 1.7 eV on Mn: Mn, majority 1.00, 0.99 × 2, 0.98, 0.47 and minority 0.25, 0.13, 0.08, 0.07, 0.06.", "The electrons with a U may settle in several states, and this is the lowest that a search found in this cell.", "The crystal has moments on Cu, which has no U, and in our tests on such compounds the gap in r²SCAN+U was typically a third of HSE06's."]}, "run_times": {"relaxation_and_ground_state": ["The learned potential PET-OMat, first guess at the structure, which DFT may not use (10 atoms): 9 s on 4 vCPUs (AMD EPYC).", "r²SCAN+U single point, 4 runs (spin-polarised): from 62 s (10 atoms, 80 k-points) to 90 s (20 atoms, 24 k-points, light settings) on 4 vCPUs (Intel Xeon), summing to 5.0 min.", "r²SCAN+U single point, 22 runs (spin-polarised): from 12 s (20 atoms, 90 k-points, light settings) to 2.0 min (20 atoms, 160 k-points) on 16 vCPUs, summing to 13 min.", "r²SCAN+U search for the lowest filling of the orbitals, 2 runs (spin-polarised, light settings): 49 s (20 atoms, 12 k-points) and 83 s (10 atoms, 3×3×3 k-mesh) on 4 vCPUs (Intel Xeon).", "r²SCAN+U relaxation, 2 runs (spin-polarised): 2.8 min (10 atoms, 180 k-points, 7 steps) and 7.1 min (20 atoms, 80 k-points, 8 steps) on 16 vCPUs (Intel Xeon).", "r²SCAN+U single point with band energies, 3 runs (20 atoms, spin-polarised): from 28 s (60 k-points, bands at 17 k-points) to 2.7 min (160 k-points, bands at 275 k-points) on 16 vCPUs, summing to 5.9 min.", "r²SCAN+U+SOC single point with band energies (20 atoms, 60 k-points, bands at 17 k-points): 3.1 min on 16 vCPUs (AMD EPYC).", "Together these used 8.9 vCPU-hours."]}}